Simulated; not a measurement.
{"formula": "LiNb3O8", "space_group": "Cmcm", "property": "point defect", "of": {"defect": "O vacancy", "site": ["O", "4c", 0, 0.9208, 0.25]}, "method": {"name": "DD-RSH-CAM supercell at one k-point, with the atoms held where r²SCAN left them after a search in PBEsol, and corrected for its size", "program": "VASP 6.6.1, with our DFT code for the band gap and the permittivities, and pydefect 0.10.1 for the correction", "known_error": "Seven anion vacancies' levels were 0.2 eV from measured ones on average."}, "notes": ["Charges from +2 to 0 were calculated, in a supercell of 72 atoms whose images lie 9.6 Å apart. There, at one mean-value k-point, away from Γ, VASP relaxed eight defect structures with PBEsol, and then, with r²SCAN, the best at each charge that the defect held. A relaxation stops, often at its first step in the second functional, once it is predicted to gain under 4 meV more in the first or 8 meV in the second, and that gain is counted. One that runs out of steps may have up to 50 meV left. The size correction (after Kumagai and Oba) uses a static permittivity of 7 to 22 by axis. Of three sites it is on the one that is lowest at a charge of +2, by 0.36 and 2.08 eV in PBEsol. Its other charges were started only there, and on another site its levels may differ. Of the five sites that O has, only three were calculated.", "VASP then ran DD-RSH-CAM on three of the defect's structures and on the perfect cell, with the atoms held. Those are the states that were stable in r²SCAN or might become so, and the hybrid hasn't tested any other charge. The valence-band top is the perfect cell's highest level, moved by r²SCAN's step from its k-point to the true top, and the gap of 5.8 eV is DD-RSH-CAM's by our DFT code. DD-RSH-CAM's share of exact exchange falls from 100% at short range to 26% at long range, which is the inverse of the crystal's electronic permittivity, and is half way between at 0.4 Å. Where a band edge is made of d levels whose shell isn't full, DD-RSH-CAM's gap can be far too wide: by 1 to 3 eV in the monoxides from MnO to NiO (Liu et al., 2020, J. Phys.: Condens. Matter 32, 015502). In our tests it is 0.7 eV too wide in TiO₂, whose shell is empty, and in LiCoO₂, whose cobalt has no moment, it is 6.5 eV where HSE06 gives 4.2.", "The remaining notes are on the crystal's structure and ground state.", "In a wide-gap oxide of Ti, V, Nb, Ta, Mo or W, the gap in r²SCAN is typically 0 to 15% below the measured edge of absorption, by our tests."], "caution": "Some of these results are doubtful; see the notes after them.", "values": {"host_band_gap_eV": 5.76, "stable_charges": [2, 1, 0], "further_charges_may_be_stable": true, "transition_levels": [{"charges": "+2/+1", "above_valence_band_eV": 4.89, "below_conduction_band_eV": 0.87}, {"charges": "+1/0", "above_valence_band_eV": 5.17, "below_conduction_band_eV": 0.59}]}, "structure": {"cell": {"a": 3.804, "b": 20.675, "c": 8.832}, "sites": [["Li", "4c", 0, 0.0139, 0.25], ["Nb", "4c", 0, 0.2596, 0.25], ["Nb", "8f", 0, 0.1274, 0.5562], ["O", "4c", 0, 0.788, 0.25], ["O", "4c", 0, 0.9208, 0.25], ["O", "8f", 0, 0.0645, 0.0746], ["O", "8f", 0, 0.2039, 0.0919], ["O", "8f", 0, 0.3469, 0.0909]], "relaxed_in": "r²SCAN", "starting_structure": "a guess, made by putting other elements into another crystal's structure, and relaxing or resizing it with learned potentials"}, "ground_state": {"method": "r²SCAN", "program": "our DFT code", "energy_above_hull_meV_per_atom": 36, "magnetic_order": "none"}, "notes_on_the_results": {"notes": ["As the Fermi level rises through the gap, the defect's charge goes from +2 to +1, then 0. (+2/+1) lies 4.89 eV above the valence-band top and 0.87 eV below the conduction-band bottom. (+1/0) lies 5.17 eV above the valence-band top and 0.59 eV below the conduction-band bottom. No negative state was found to be stable in the gap.", "Counting from the valence-band top, the study from r²SCAN's energies, in HSE06's gap of 4.1 eV, has (+2/+1) at 3.70 eV; (+1/0) unsettled at 3.95 eV. That puts (+2/+1) 0.45 eV below HSE06's conduction-band bottom. That study's energy at a charge of +1 isn't plain r²SCAN's, whose self-interaction tends to spread a carrier. The trapped electron's energy is taken from its orbital, as calculated in the same structure without that carrier.", "At a charge of +2, its nearest Li (at first 1.92 Å away) moves about 0.15 Å outwards, and its 2 nearest Nb (at first 1.98 Å away) move about 0.35 Å outwards. At a charge of +1, with one unpaired electron and 63% of the atoms' spin on one Nb, its nearest Li (at first 1.92 Å away) moves about 0.15 Å outwards, and its 2 nearest Nb (at first 1.98 Å away) move about 0.35 Å outwards. At a charge of 0, its nearest Li (at first 1.92 Å away) moves by under 0.05 Å on average, and its 2 nearest Nb (at first 1.98 Å away) move by under 0.05 Å on average.", "At a charge of +1, DD-RSH-CAM leaves a force of 2.2 eV/Å, net of any in the perfect cell, on an atom, so that state might gain up to some tenths of an eV by relaxing. With self-interaction taken out, the study in r²SCAN traps an electron 0.45 eV from the conduction-band bottom, at a charge of +1. Methods can differ by half an eV or more on such a carrier, even on one structure.", "No run was made at a negative charge, since the search stops where PBEsol shows no level of the defect's own for more electrons, so such a state isn't ruled out.", "The remaining notes are on the crystal's structure and ground state.", "The crystal lies 36 meV per atom above another structure of this formula, a measured one (COD 9015591) in space group P2_1/c."]}, "run_times": {"this_property": ["Our DFT code, r²SCAN DFPT permittivity and Born charges with their ground state (24 atoms, 36 k-points, further k-points of its own for the field's response): 23 s on 16 vCPUs (AMD EPYC).", "Our DFT code, RPA@r²SCAN dielectric matrix at one q-point with its ground state (24 atoms, 3 k-points, 1,449 empty bands, 150 eV screening cutoff): 52 s on 16 vCPUs (AMD EPYC).", "Our DFT code, DD-RSH-CAM single point (24 atoms, 36 k-points): 2.4 min on 16 vCPUs (Intel Xeon).", "Our DFT code, DD-RSH-CAM's screened stand-in single point with band energies (24 atoms, 36 k-points, bands at 1 k-point): 1.9 min on 16 vCPUs (AMD EPYC).", "Our DFT code, r²SCAN single point (24 atoms, 36 k-points): 11 s on 4 vCPUs (AMD EPYC).", "Our DFT code, HSE06 single point with band energies (24 atoms, 36 k-points, bands at 1 k-point): 84 s on 16 vCPUs (AMD EPYC).", "Our DFT code, r²SCAN single point with band energies (24 atoms, 80 k-points, bands at 4 k-points): 22 s on 4 vCPUs (AMD EPYC).", "Our DFT code, r²SCAN DFPT Γ-point phonons, permittivity and Born charges with their ground state (24 atoms, 36 k-points, further k-points of its own for the field's response): 49 s on 16 vCPUs (AMD EPYC).", "pydefect, finite-size charge corrections, 12 runs: 2 to 3 s each on 4 vCPUs, summing to 28 s.", "Its runs, timed or not, include those on the perfect crystal, and the semilocal search for the defect's structures."]}}